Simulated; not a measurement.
{"formula": "InGeO3", "space_group": "C2/c", "property": "lattice thermal conductivity", "of": {"temperature_K": 300}, "method": {"name": "harmonic phonons by finite displacements in r²SCAN", "program": "Our DFT code for the forces and phonopy 4.13 for the interpolation, with our own scripts for the force constants and sums", "known_error": "In our tests of r²SCAN, 11 of 136 crystals with a measured structure had an imaginary mode, and in 7 crystals whose lowest mode was at 20i to 73i cm⁻¹, VASP's lay within 9 cm⁻¹ of it."}, "notes": ["The remaining notes are on the crystal's structure and ground state.", "The gap of an oxide of Zn, Cd, In or tetravalent Sn in r²SCAN is often half the real one."], "caution": "Some of these results are doubtful; see the notes after them.", "structure": {"cell": {"a": 10.461, "b": 9.669, "c": 5.635, "beta": 104.34}, "sites": [["In", "4e", 0, 0.1067, 0.25], ["In", "4e", 0, 0.6884, 0.25], ["Ge", "8f", 0.2173, 0.4111, 0.3027], ["O", "8f", 0.1118, 0.0614, 0.6218], ["O", "8f", 0.1491, 0.491, 0.5289], ["O", "8f", 0.1563, 0.2464, 0.2383]], "relaxed_in": "r²SCAN", "starting_structure": "a calculated one from the Open Quantum Materials Database"}, "values": {"conductivity_W_per_m_K": null}, "ground_state": {"method": "r²SCAN", "program": "our DFT code", "energy_above_hull_meV_per_atom": 134, "magnetic_order": "none"}, "notes_on_the_results": {"notes": ["No conductivity was calculated, since the Boltzmann equation needs every phonon to be real.", "There are imaginary modes at 2 of the 6 wavevectors that were calculated. The lowest calculated mode is 34i cm⁻¹ at Γ. It has 55% of its kinetic energy on In and 41% on O. O moves furthest. So the crystal would distort at 0 K, unless zero-point motion prevents it. Heat can make such a structure stable, which harmonic phonons can't show."]}, "run_times": {"this_property": ["Our DFT code, r²SCAN single point (20 atoms, 96 k-points): 41 s on 4 vCPUs (Intel Xeon).", "Our DFT code, r²SCAN single point, 140 runs: from 11 s (20 atoms, 96 k-points) to 69 s (40 atoms, 48 k-points) on 16 vCPUs, summing to 88 min.", "Our DFT code, r²SCAN DFPT permittivity and Born charges with their ground state (20 atoms, 60 k-points, further k-points of its own for the field's response): 37 s on 16 vCPUs (AMD EPYC).", "phonopy, phonon spectrum and thermal properties from given force constants (20 atoms): 7 s on 4 vCPUs (AMD EPYC).", "phonopy, phonon density of states from given force constants (20 atoms): 3 s on 4 vCPUs (AMD EPYC).", "Together these used 24 vCPU-hours."]}}